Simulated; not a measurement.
{"formula": "TiMn4Ga", "space_group": "C2/m", "property": "magnetic moments under pressure", "method": {"name": "r²SCAN, from cells of slightly less and more volume with the shape and atoms relaxed, at 0 K", "program": "dft", "known_error": "In our tests of r²SCAN on three strongly magnetic metals, the net moment's fall with pressure was within 12% of the measured one in two of them, but three times too small in YFe₂, and in 29 crystals whose d ln m/d ln V was 1 or more, another meta-GGA found no magnetic order in half, and typically differed by a factor of two in the rest."}, "notes": ["r²SCAN can give V, Cr or Mn moments that are too large, or that the real metal lacks, and may then make it far too soft. In one test, on ten metals in which a third or more of the atoms were of those elements and had at least 1 μB, three bulk moduli were 24 to 43% below the measured ones, and the rest within 18%.", "The remaining notes are on the crystal's structure and ground state.", "r²SCAN can give a metal moments that are too large, or that the real one lacks, and can choose the wrong order.", "r²SCAN's large moments on Mn made several metals' volumes over 5% too large in our tests."], "caution": "The crystal's structure or ground state is in some doubt; see the notes after the results.", "structure": {"cell": {"a": 8.65, "b": 3.981, "c": 5.438, "beta": 110.91}, "sites": [["Ti", "2a", 0, 0, 0], ["Mn", "4i", 0.3379, 0, 0.1638], ["Mn", "4i", 0.3262, 0, 0.6563], ["Ga", "2c", 0, 0, 0.5]], "relaxed_in": "r²SCAN", "starting_structure": "a calculated one from the Alexandria database"}, "values": {"log_moment_slope_with_log_volume": 0.79, "hydrostatic_bulk_modulus_GPa": 87.0}, "ground_state": {"method": "r²SCAN", "program": "dft", "energy_above_hull_meV_per_atom": 36, "magnetic_order": "antiferromagnetic", "kind_of_order_is_decided_in_this_method": false}, "notes_on_the_results": {"notes": ["With 2% less and more volume (steps of 0.02 in ln V), and the shape and atoms relaxed, in the same magnetic order, the pressure changes by +1.81 and −1.67 GPa, which is a bulk modulus of 87.0 GPa. Each 1% of volume changes a by 0.27%, b by 0.44% and c by 0.25%, and the angles too.", "The integral of the spin density's size, which is 2.53 μB per atom, changes by −1.62% when squeezed and by +1.55% when stretched, so d ln m/d ln V is 0.79.", "The remaining notes are on the crystal's structure and ground state.", "The crystal's relaxation moved far from the starting structure.", "The magnetic order is undecided, since the lowest states are too close to rank with confidence."]}, "run_times": {"this_property": ["r²SCAN relaxation in a fixed cell, 9 runs (12 atoms, 594 k-points, spin-polarised): from 43 s (1 step) to 4.7 min (3 steps) on 16 vCPUs, summing to 22 min."]}}